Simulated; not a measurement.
{"formula": "K3Na3MnI8", "space_group": "R-3m", "property": "altermagnetism and spin splitting", "method": {"name": "r²SCAN+U+rVV10 (U = 1.7 eV on Mn)", "program": "dft", "known_error": "Its classing of a given order agreed with a second analysis for all 137 antiferromagnets in our tests, so it is as sure as the calculated order and structure."}, "notes": ["These values belong to the calculated collinear order, which may well not be the real one, and another order would have others.", "The values leave out spin–orbit coupling.", "The remaining notes are on the crystal's structure and ground state.", "In our tests on five chlorides and bromides, the gap in r²SCAN with a U was up to 1.5 eV too narrow.", "r²SCAN+U+rVV10 can choose the wrong magnetic order, or give one to a crystal that really has none."], "caution": "The crystal's structure or ground state is in some doubt; see the notes after the results.", "values": {"is_altermagnet": false, "largest_spin_moment_within_a_sphere_μB": 4.68}, "structure": {"cell": {"a": 9.167, "c": 23.974}, "sites": [["K", "9d", 0.5, 0, 0.5], ["Na", "9e", 0.5, 0, 0], ["Mn", "3a", 0, 0, 0], ["I", "6c", 0, 0, 0.2585], ["I", "18h", 0.155, 0.845, 0.0697]], "relaxed_in": "r²SCAN+U+rVV10 (U = 1.7 eV on Mn)", "starting_structure": "a calculated one from the Alexandria database"}, "ground_state": {"method": "r²SCAN+U+rVV10", "program": "dft", "energy_above_hull_meV_per_atom": 24, "magnetic_order": "antiferromagnetic", "kind_of_order_is_decided_in_this_method": false}, "notes_on_the_results": {"notes": ["In the calculated order, spins are opposed in 2/3 of the Mn–Mn pairs at 9.17 Å and in 2/3 at 9.59 Å. The real crystal's pattern can be another.", "It isn't an altermagnet, since a translation takes one spin's atoms to the other's, which makes the two spins' bands the same at every k-point. None of the orders that were searched is one.", "The remaining notes are on the crystal's structure and ground state.", "The magnetic order is undecided, since the lowest states are too close to rank with confidence. The spins lie 9.2 Å or more apart and hardly couple, so they would be paramagnetic at all but the lowest temperatures.", "The gap depends on the order: in r²SCAN+U+rVV10 and on the same k-points, another state, with a net moment of 5.0 μB per formula unit, has a gap that is 0.24 eV narrower."]}}